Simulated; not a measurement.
{"molecule": "NbO(OMe)", "what": "How methoxooxoniobium ionises, takes up an electron and breaks into ions, in the gas", "formula": "CH3NbO2", "ligands": {"OMe": "methoxo"}, "about": "Each species is calculated as one molecule in vacuum, in its lowest form found. Molecules are chosen to fill series, and some have never been made.", "series": ["The ions of MO(OMe), in the gas", "The ions of Nb(O)X, in the gas", "The ions of NbO(OMe)ₙ, in the gas", "Ions by the loss of O from MO(OMe), in the gas", "Ions by the loss of O from Nb(O)X, in the gas", "Ions by the loss of O from NbO(OMe)ₙ, in the gas", "Ions by the loss of OMe from MO(OMe), in the gas", "Ions by the loss of X from Nb(O)X, in the gas", "Ions by the loss of OMe from NbO(OMe)ₙ, in the gas"], "method": {"program": "PySCF 2.15.1, with density fitting. Our own code converges most of its orbitals, by direct minimisation, moves the atoms, and does some of its sums in a faster order.", "structures": "Relaxed in ωB97X-D3(BJ) and def2-TZVP (def2-SVP on C and H past 12 atoms), with core potentials beyond Kr, and with diffuse s and p functions for an anion. Differences of its forces gave the harmonic vibrations. Hirshfeld's charges and spins rest on spherical, spin-restricted Hartree–Fock atoms in their ground configurations, with fractional fillings.", "search": "A neutral's shapes, conformers and spins were searched with the learned potential OrbMol-v2, and then with DFT. Each ion was relaxed in its likely spins, first in def2-SVP, from the neutral's structure, from forms that the potential proposed and, with up to 8 atoms, from stretched and bent ones. It's the lowest form that any start reached, even if its bonds changed. Other isomers weren't searched for, and may lie lower.", "energies": "Differences of single points on those structures, with all electrons and scalar relativity (X2C), in x2c-TZVPPall with diffuse s, p and d functions (on H, x2c-TZVPall with a diffuse s). Each electronic state is the lowest found in ωB97X-D3(BJ), and the other methods start from it. Open shells are unrestricted, and so is a singlet where that was found to lower it. The main method is ωB97M-V, whose VV10 term is added after convergence, and B2GP-PLYP is a double hybrid. Each species has the spin that is lowest in ωB97M-V, unless all three other functionals put another lower. PBE0, and r²SCAN more so, tend to spread a hole or an extra electron too widely, which makes such ions too stable. An anion counts only if it holds its electron, in ωB97M-V and at its own structure, since the energy of one that doesn't depends on the basis.", "CCSD(T)": "On BHandHLYP's determinant of the same state, in x2c-QZVPPall with diffuse s to f functions (on H, x2c-TZVPPall with diffuse s and p). The empty orbitals are cut to the natural ones with fillings over about 10⁻⁴, and MP2 adds the rest. The valence is correlated, with the outer core of groups 1 to 12 and the filled d shell of groups 13 and 14. It isn't extrapolated to a complete basis.", "shared_terms": "Every method's value includes the same spin–orbit shift, from two-component X2C with Boettger's screening, in a split-valence basis, with 30% exact and 70% non-collinear Slater exchange, whose spin part is scaled where a transition metal's spin would otherwise change. In tests that scaling itself lowered a state by up to 0.14 eV (2% of an ionisation energy), and which states had it isn't recorded. The shift can also miss much of a degenerate level's lowering, which matters most in small radicals of heavy metals. Adiabatic values and thresholds are for 0 K, with the same unscaled zero-point energies. Vertical ones have none. An affinity is positive where the anion lies below the neutral.", "neutrals_whose_search_was_refined_in_PBE0-D3(BJ)_in_dft": ["OCH3"]}, "checks_against_measurements": ["On 24 measured vertical ionisation energies of transition metals' compounds (d⁰ and d¹⁰ halides and oxides, metallocenes and two carbonyls), ωB97M-V is off by a mean of 0.22 eV (2.3%), which passes the limit of 5% that was set beforehand, as do its trends. It had no case like this one, so this counts as unchecked.", "On 23 measured adiabatic ionisation energies of transition metals' compounds (small oxides, carbonyls, Cp compounds and three monofluorides), ωB97M-V is off by a mean of 0.22 eV (2.9%), which passes the limit of 5% that was set beforehand, as do its trends. It had no case like this one, so this counts as unchecked.", "On 36 measured adiabatic electron affinities of transition metals' compounds (mostly oxides and carbonyls, with only two halides), ωB97M-V is off by a mean of 0.20 eV (9.8%), which passes the limit of 12% that was set beforehand, as do its trends. It had no case like this one, so this counts as unchecked.", "On 14 measured vertical detachment energies (two thirds of them of metal halides' closed-shell anions), ωB97M-V is off by a mean of 0.13 eV (2.7%), but that is too few to judge. It gave no value for 1 more. Its mean signed error is -2.0%, and its largest is 0.22 eV. Its differences between related molecules are 17% off, and 5 of the 5 that are clearly not zero have the right sign. The other methods' mean errors are PBE0-D3(BJ) 11.1% on 14, r²SCAN-D4 15.0% on 14, B2GP-PLYP-D3(BJ) 5.4% on 14, CCSD(T) 1.2% on 14.", "On 16 measured thresholds of dissociative ionisation (of halomethanes, three hydrides and three carbonyls), ωB97M-V is off by a mean of 0.25 eV (2.1%), which passes the limit of 3% that was set beforehand, as do its trends. It had no case like this one, so this counts as unchecked.", "Vertical affinities and the other thresholds have no check of their own."], "check_of_the_search": "120 of these molecules, of up to 25 atoms, were drawn at random and calculated again from other starts, with twice the search. Of 63 main-group ones, 59 kept their ionisation energies and adiabatic affinity within 0.05 eV (about 0.5% of an ionisation energy), and in 1 a value changed by over 0.2 eV or only one search found the ion. Of 57 with a transition metal, 54 kept their ionisation energies and adiabatic affinity within 0.05 eV (about 0.5% of an ionisation energy), and in none a value changed by over 0.2 eV or only one search found the ion.", "check_in_a_second_code": "Psi4 1.11 repeated ωB97M-V's single points for 56 small molecules drawn at random, from its own first guess and with no search for the electronic state. Of 99 adiabatic ionisation energies and affinities, 88 agree within 0.02 eV (about 0.2% of an ionisation energy, or 1% of an affinity), and 9 differ by over 0.1 eV. In 8 of those Psi4's total energies are the higher, as they would be if it stopped in a higher state. The median difference is 0.3 meV. ", "doubts": ["Some of these results are doubtful; see the notes after them."], "ionisation": {"vertical_ionisation_energy": {"eV": {"ωB97M-V": 7.19, "PBE0-D3(BJ)": 7.23, "r²SCAN-D4": 7.17, "B2GP-PLYP-D3(BJ)": 7.04, "CCSD(T)": 7.1}, "agreement": "They agree on its sign, and span 0.19 eV (3% of ωB97M-V's).", "of_which_eV": {"spin–orbit": 0.0}}, "adiabatic_ionisation_energy": {"eV": {"ωB97M-V": 6.97, "PBE0-D3(BJ)": 6.99, "r²SCAN-D4": 6.94, "B2GP-PLYP-D3(BJ)": 6.82, "CCSD(T)": 6.88}, "agreement": "They agree on its sign, and span 0.17 eV (2% of ωB97M-V's).", "of_which_eV": {"zero-point": 0.02, "spin–orbit": 0.01}}, "the_ion's_relaxation_from_the_neutral's_structure_in_ωB97M-V_eV": -0.24, "the_orbital_that_is_emptied_in_ωB97M-V": {"percent_on": {"Nb 4d": 80, "O 2p": 12, "beyond the free atoms' filled and partly filled shells": 8}, "rms_radius_Å": 1.4, "without_that_electron_it_is_a": "doublet"}}, "attachment": {"vertical_electron_affinity": {"eV": {"ωB97M-V": 0.91, "PBE0-D3(BJ)": 0.81, "r²SCAN-D4": 0.76, "B2GP-PLYP-D3(BJ)": 0.78, "CCSD(T)": 0.99}, "agreement": "They agree on its sign, and span 0.23 eV (25% of ωB97M-V's).", "of_which_eV": {"spin–orbit": 0.02}}, "adiabatic_electron_affinity": {"eV": {"ωB97M-V": 1.05, "PBE0-D3(BJ)": 1.08, "r²SCAN-D4": 1.04, "B2GP-PLYP-D3(BJ)": 0.94, "CCSD(T)": 1.08}, "agreement": "They agree on its sign, and span 0.14 eV (13% of ωB97M-V's).", "of_which_eV": {"zero-point": 0.04, "spin–orbit": -0.01}}, "anion's_vertical_detachment_energy": {"eV": {"ωB97M-V": 1.25, "PBE0-D3(BJ)": 1.31, "r²SCAN-D4": 1.25, "B2GP-PLYP-D3(BJ)": 1.14, "CCSD(T)": 1.28}, "agreement": "They agree on its sign, and span 0.17 eV (14% of ωB97M-V's).", "of_which_eV": {"spin–orbit": -0.01}}, "the_ion's_relaxation_from_the_neutral's_structure_in_ωB97M-V_eV": -0.13, "the_extra_electron's_orbital_in_the_relaxed_anion_in_ωB97M-V": {"percent_on": {"Nb 4d": 51, "Nb 5s": 29, "O 2p": 6, "beyond the free atoms' filled and partly filled shells": 14}, "rms_radius_Å": 1.9, "without_that_electron_it_is_a": "triplet"}}, "breaking": {"a_threshold_is": "The least energy that an electron has to bring, for two parts at rest in their lowest forms. An ion can appear later than that, since no barrier or rate of breaking is calculated, and attachment happens only at the molecule's resonances, which aren't calculated either. A negative threshold means that the step gives out energy. To break a bond into neutrals or an ion pair, an electron usually has to excite the molecule first, which can take several eV more than the energy given. Only the breaks that are listed were calculated, and another, such as one within a ligand or the loss of H2 or HX, may need less.", "breaks": [{"parts": [{"species": "Nb(OMe)", "name": "methoxoniobium", "spins": {"Nb(OMe)": "quintet", "Nb(OMe)⁺": "quartet", "Nb(OMe)⁻": "quartet"}, "in_ωB97M-V_eV": {"adiabatic ionisation energy": 6.07, "adiabatic electron affinity": 0.7}}, {"species": "O", "name": "oxygen atom", "spins": {"O": "triplet", "O⁺": "quartet", "O⁻": "doublet"}, "in_ωB97M-V_eV": {"adiabatic ionisation energy": 13.79, "adiabatic electron affinity": 1.47}}], "thresholds": [{"bond dissociation energy at 0 K": "NbO(OMe) → Nb(OMe) + O", "eV": {"ωB97M-V": 7.41, "PBE0-D3(BJ)": 7.26, "r²SCAN-D4": 7.53, "B2GP-PLYP-D3(BJ)": 7.74, "CCSD(T)": 7.66}, "agreement": "They agree on its sign, and span 0.48 eV (6% of ωB97M-V's).", "of_which_eV": {"zero-point": -0.09, "spin–orbit": 0.01}}, {"dissociative ionisation": "e⁻ + NbO(OMe) → Nb(OMe)⁺ + O + 2 e⁻", "eV": {"ωB97M-V": 13.48, "PBE0-D3(BJ)": 13.44, "r²SCAN-D4": 13.74, "B2GP-PLYP-D3(BJ)": 13.71, "CCSD(T)": 13.7}, "agreement": "They agree on its sign, and span 0.30 eV (2% of ωB97M-V's).", "of_which_eV": {"zero-point": -0.07, "spin–orbit": 0.01}, "dissociation_energy_of_NbO(OMe)⁺_into_these_in_ωB97M-V_eV": 6.51}, {"dissociative ionisation": "e⁻ + NbO(OMe) → Nb(OMe) + O⁺ + 2 e⁻", "eV": {"ωB97M-V": 21.19, "PBE0-D3(BJ)": 21.09, "r²SCAN-D4": 21.22, "B2GP-PLYP-D3(BJ)": 21.39, "CCSD(T)": 21.16}, "agreement": "They agree on its sign, and span 0.30 eV (1% of ωB97M-V's).", "of_which_eV": {"zero-point": -0.09, "spin–orbit": 0.01}, "dissociation_energy_of_NbO(OMe)⁺_into_these_in_ωB97M-V_eV": 14.22}, {"dissociative attachment": "e⁻ + NbO(OMe) → Nb(OMe)⁻ + O", "eV": {"ωB97M-V": 6.71, "PBE0-D3(BJ)": 6.77, "r²SCAN-D4": 7.06, "B2GP-PLYP-D3(BJ)": 7.13, "CCSD(T)": 6.84}, "agreement": "They agree on its sign, and span 0.42 eV (6% of ωB97M-V's).", "of_which_eV": {"zero-point": -0.11, "spin–orbit": 0.0}, "dissociation_energy_of_NbO(OMe)⁻_into_these_in_ωB97M-V_eV": 7.76}, {"dissociative attachment": "e⁻ + NbO(OMe) → Nb(OMe) + O⁻", "eV": {"ωB97M-V": 5.94, "PBE0-D3(BJ)": 5.9, "r²SCAN-D4": 6.04, "B2GP-PLYP-D3(BJ)": 6.36, "CCSD(T)": 6.27}, "agreement": "They agree on its sign, and span 0.46 eV (8% of ωB97M-V's).", "of_which_eV": {"zero-point": -0.09, "spin–orbit": 0.01}, "dissociation_energy_of_NbO(OMe)⁻_into_these_in_ωB97M-V_eV": 6.99}, {"ion pair": "e⁻ + NbO(OMe) → Nb(OMe)⁺ + O⁻ + e⁻", "eV": {"ωB97M-V": 12.01, "PBE0-D3(BJ)": 12.07, "r²SCAN-D4": 12.25, "B2GP-PLYP-D3(BJ)": 12.34, "CCSD(T)": 12.3}, "agreement": "They agree on its sign, and span 0.33 eV (3% of ωB97M-V's).", "of_which_eV": {"zero-point": -0.07, "spin–orbit": 0.01}}]}, {"parts": [{"species": "NbO", "name": "niobium monoxide", "spins": {"NbO": "quartet", "NbO⁺": "triplet", "NbO⁻": "triplet"}, "in_ωB97M-V_eV": {"adiabatic ionisation energy": 6.98, "adiabatic electron affinity": 1.16}}, {"species": "OCH3", "name": "methoxy radical", "spins": {"OCH3": "doublet", "OCH3⁺": "singlet", "OCH3⁻": "singlet"}, "in_ωB97M-V_eV": {"adiabatic ionisation energy, to OCH3⁺ (rearranged)": 7.17, "adiabatic electron affinity": 1.46}, "notes": ["OCH3⁺ has 1 stretched or broken C–H bond (1.89 Å) and 1 new O–H contact at a bonding distance (0.98 Å).", "In the search's def2-SVP, the lowest form with the neutral's bonds is a triplet 3.5 eV higher, which may not be a minimum."]}], "thresholds": [{"bond dissociation energy at 0 K": "NbO(OMe) → NbO + OCH3", "eV": {"ωB97M-V": 4.17, "PBE0-D3(BJ)": 3.97, "r²SCAN-D4": 4.08, "B2GP-PLYP-D3(BJ)": 4.26, "CCSD(T)": 4.24}, "agreement": "They agree on its sign, and span 0.29 eV (7% of ωB97M-V's).", "of_which_eV": {"zero-point": -0.14, "spin–orbit": 0.01}}, {"dissociative ionisation": "e⁻ + NbO(OMe) → NbO⁺ + OCH3 + 2 e⁻", "eV": {"ωB97M-V": 11.15, "PBE0-D3(BJ)": 11.23, "r²SCAN-D4": 11.55, "B2GP-PLYP-D3(BJ)": 11.37, "CCSD(T)": 11.42}, "agreement": "They agree on its sign, and span 0.40 eV (4% of ωB97M-V's).", "of_which_eV": {"zero-point": -0.14, "spin–orbit": 0.01}, "dissociation_energy_of_NbO(OMe)⁺_into_these_in_ωB97M-V_eV": 4.17}, {"dissociative ionisation": "e⁻ + NbO(OMe) → NbO + OCH3⁺ (rearranged) + 2 e⁻", "eV": {"ωB97M-V": 11.34, "PBE0-D3(BJ)": 11.34, "r²SCAN-D4": 11.52, "B2GP-PLYP-D3(BJ)": 11.44, "CCSD(T)": 11.38}, "agreement": "They agree on its sign, and span 0.18 eV (2% of ωB97M-V's).", "of_which_eV": {"zero-point": -0.03, "spin–orbit": 0.01}, "dissociation_energy_of_NbO(OMe)⁺_into_these_in_ωB97M-V_eV": 4.37}, {"dissociative attachment": "e⁻ + NbO(OMe) → NbO⁻ + OCH3", "eV": {"ωB97M-V": 3.01, "PBE0-D3(BJ)": 3.04, "r²SCAN-D4": 3.21, "B2GP-PLYP-D3(BJ)": 3.24, "CCSD(T)": 2.97}, "agreement": "They agree on its sign, and span 0.27 eV (9% of ωB97M-V's).", "of_which_eV": {"zero-point": -0.15, "spin–orbit": 0.01}, "dissociation_energy_of_NbO(OMe)⁻_into_these_in_ωB97M-V_eV": 4.06}, {"dissociative attachment": "e⁻ + NbO(OMe) → NbO + OCH3⁻", "eV": {"ωB97M-V": 2.71, "PBE0-D3(BJ)": 2.59, "r²SCAN-D4": 2.69, "B2GP-PLYP-D3(BJ)": 2.76, "CCSD(T)": 2.69}, "agreement": "They agree on its sign, and span 0.17 eV (6% of ωB97M-V's).", "of_which_eV": {"zero-point": -0.17, "spin–orbit": 0.01}, "dissociation_energy_of_NbO(OMe)⁻_into_these_in_ωB97M-V_eV": 3.76}, {"ion pair": "e⁻ + NbO(OMe) → NbO⁺ + OCH3⁻ + e⁻", "eV": {"ωB97M-V": 9.68, "PBE0-D3(BJ)": 9.86, "r²SCAN-D4": 10.16, "B2GP-PLYP-D3(BJ)": 9.87, "CCSD(T)": 9.88}, "agreement": "They agree on its sign, and span 0.48 eV (5% of ωB97M-V's).", "of_which_eV": {"zero-point": -0.17, "spin–orbit": 0.01}}]}], "notes": ["In ωB97M-V the lowest dissociative ionisation here is e⁻ + NbO(OMe) → NbO⁺ + OCH3 + 2 e⁻, at 11.15 eV. Another is lower in r²SCAN-D4 and CCSD(T).", "In ωB97M-V the lowest dissociative attachment here is e⁻ + NbO(OMe) → NbO + OCH3⁻, at 2.71 eV. It's the lowest in the other methods too."]}, "structures": [{"species": "NbO(OMe)", "spin": "triplet", "⟨S²⟩_in_ωB97M-V": 2.01, "spins_relaxed": ["singlet", "triplet"], "electronic_energies_of_other_low_spins_over_this_one_eV": {"singlet": {"ωB97M-V": 0.18, "PBE0-D3(BJ)": 0.21, "r²SCAN-D4": 0.16, "B2GP-PLYP-D3(BJ)": 0.17, "note": "This is a mixture of spins (⟨S²⟩ is 0.88 in ωB97M-V), so the pure singlet's gap may differ much. It's probably about twice as large."}}, "starts_relaxed": {"by the learned potential": 50, "by DFT": 10}, "in_ωB97X-D3(BJ)": {"parts": [{"part": "Nb", "count": 1, "Hirshfeld_charge_e": 0.65, "Hirshfeld_spin": 1.94}, {"part": "O", "count": 1, "distances_Å": {"Nb–O": 1.694}, "Hirshfeld_charge_e": -0.44, "Hirshfeld_spin": 0.01}, {"part": "OMe", "count": 1, "distances_Å": {"Nb–O": 1.894}, "Hirshfeld_charge_e": -0.21, "Hirshfeld_spin": 0.05}], "angles_degrees": {"O–Nb–O": [119]}, "zero_point_energy_eV": 1.208, "harmonic_wavenumbers_cm⁻¹": "88 106 144 258 555 1021 1175 1182 1198 1488 1503 1505 3038 3112 3116", "atoms_Å": "Nb 0.000 0.000 0.000; O 1.199 0.393 -1.131; C 1.274 0.736 2.793; O 0.344 0.283 1.841; H 1.471 1.804 2.659; H 2.218 0.189 2.700; H 0.871 0.575 3.797"}}, {"species": "NbO(OMe)⁺", "spin": "doublet", "⟨S²⟩_in_ωB97M-V": 0.75, "spins_relaxed": ["doublet", "quartet"], "starts_relaxed": {"by the learned potential": 24, "by DFT": 7}, "in_ωB97X-D3(BJ)": {"parts": [{"part": "Nb", "count": 1, "Hirshfeld_charge_e": 1.25, "Hirshfeld_spin": 0.97}, {"part": "O", "count": 1, "distances_Å": {"Nb–O": 1.657}, "Hirshfeld_charge_e": -0.29, "Hirshfeld_spin": 0.0}, {"part": "OMe", "count": 1, "distances_Å": {"Nb–O": 1.806}, "Hirshfeld_charge_e": 0.04, "Hirshfeld_spin": 0.02}], "angles_degrees": {"O–Nb–O": [107]}, "zero_point_energy_eV": 1.228, "harmonic_wavenumbers_cm⁻¹": "91 105 213 300 610 1081 1145 1168 1176 1479 1487 1489 3086 3189 3193", "atoms_Å": "Nb 0.000 0.000 0.000; O -1.549 -0.488 -0.331; C 0.711 0.494 -3.019; O 0.772 0.393 -1.585; H -0.274 0.170 -3.355; H 1.494 -0.145 -3.427; H 0.893 1.535 -3.283"}}, {"species": "NbO(OMe)⁻", "spin": "quartet", "⟨S²⟩_in_ωB97M-V": 3.76, "spins_relaxed": ["doublet", "quartet"], "electronic_energies_of_other_low_spins_over_this_one_eV": {"doublet": {"ωB97M-V": 0.07, "PBE0-D3(BJ)": 0.21, "r²SCAN-D4": 0.18, "B2GP-PLYP-D3(BJ)": 0.08, "note": "This is a mixture of spins (⟨S²⟩ is 1.09 in ωB97M-V), so the pure doublet's gap may differ much."}}, "starts_relaxed": {"by the learned potential": 40, "by DFT": 12}, "in_ωB97X-D3(BJ)": {"parts": [{"part": "Nb", "count": 1, "Hirshfeld_charge_e": -0.01, "Hirshfeld_spin": 2.94}, {"part": "O", "count": 1, "distances_Å": {"Nb–O": 1.74}, "Hirshfeld_charge_e": -0.58, "Hirshfeld_spin": 0.0}, {"part": "OMe", "count": 1, "distances_Å": {"Nb–O": 2.004}, "Hirshfeld_charge_e": -0.41, "Hirshfeld_spin": 0.07}], "angles_degrees": {"O–Nb–O": [133]}, "zero_point_energy_eV": 1.168, "harmonic_wavenumbers_cm⁻¹": "63 74 133 205 456 916 1181 1188 1201 1481 1500 1502 2952 2989 2995", "atoms_Å": "Nb 0.000 0.000 0.000; O 1.129 -0.406 -1.261; C 1.170 0.511 2.935; O 0.202 0.406 1.952; H 1.299 1.556 3.264; H 2.157 0.154 2.597; H 0.900 -0.079 3.827"}}], "notes_on_the_results": {"doubts": ["CCSD(T) is unsure, since its triples move it by 0.68 eV for e⁻ + NbO(OMe) → Nb(OMe) + O⁺ + 2 e⁻ (and over 0.6 eV for 1 more threshold).", "The doublet of NbO(OMe)⁻ lies too close to its quartet to be sure of its spin.", "In the reference determinant of B2GP-PLYP-D3(BJ), NbO⁻ is a mixture of spins (⟨S²⟩ is 2.24, against 2.00 for a pure triplet), which makes B2GP-PLYP-D3(BJ) less sure.", "In ωB97M-V, NbO(OMe)⁻ at the neutral's structure is a mixture of spins (⟨S²⟩ is 0.95, against 0.75 for a pure doublet), and no energy is corrected for that."]}, "run_times": ["search over shapes, conformers and spins, with the learned potential OrbMol-v2, 3 runs (2 to 7 atoms): 11 to 27 s each on 4 vCPUs (AMD EPYC).", "ωB97X-D3(BJ) relaxations of a neutral species, with its vibrations, and its single points in four functionals and with spin–orbit coupling, and its ions at that structure, its Hartree–Fock orbitals and its dipole in small fields, in PySCF, 5 runs (1 to 7 atoms): 36 to 1,061 s each on 4 vCPUs (AMD EPYC).", "CCSD(T) in a quadruple-zeta basis, in PySCF, 9 runs (6 to 7 atoms): 139 to 1,179 s each on 8 vCPUs (AMD EPYC, Intel Xeon).", "search over the ions' shapes, conformers and spins, with the learned potential OrbMol-v2, 3 runs (5 to 7 atoms): 22 to 34 s each on 4 vCPUs (AMD EPYC).", "ωB97X-D3(BJ) relaxations of a cation, with its vibrations, and its single points in four functionals and with spin–orbit coupling, in PySCF, 5 runs (1 to 7 atoms): 7 to 488 s each on 4 vCPUs (AMD EPYC).", "ωB97X-D3(BJ) relaxations of an anion, with its vibrations, and its single points in four functionals and with spin–orbit coupling, in PySCF, 5 runs (1 to 7 atoms): 10 to 1,182 s each on 4 vCPUs (AMD EPYC).", "CCSD(T) in a quadruple-zeta basis, in PySCF, 9 runs (1 to 5 atoms): 5 to 113 s each on 4 vCPUs (AMD EPYC)."]}